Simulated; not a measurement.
{"formula": "TiV2Au", "space_group": "P4_2/mmc", "property": "orbital make-up of the electronic states", "method": {"name": "r²SCAN, with Löwdin's projections of the states", "program": "our DFT code", "known_error": "In our tests on 61 crystals, our DFT code and VASP agreed within 0.05 eV on a centre and 1 point on a share nine times in ten, but another choice of orbitals often changes a share by 10 to 60% of itself, and typically moves a centre by 0.1 eV, or by 0.3 for an early metal's d and 0.7 for a metal's p."}, "notes": ["Our DFT code projects the states on free atoms' orbitals, made orthogonal by Löwdin's method, and our own script averages over energy, so counts and shares are approximate.", "A shell's centre is the mean energy of the middle 80% of its filled states, over all its element's atoms, and its marks are the means around their 10% and 90% points. Its count includes its share of the bonds, so a formally empty shell has one too.", "Energies are from the Fermi level, and states are counted down to −12 eV, or −17 for Ti 3d and V 3d. A shell may have gaps between its marks, so its centre is a mean and needn't be a level. Weight in a distant band can pull a mark far out, and the centre too.", "Densities of states are of both spins, and are converged to about 5%, except beside narrow peaks and in dips. Those at the Fermi level are averaged over about 0.1 eV, so beside a steep edge they take in its tail.", "The rest of the states lies in shells that aren't named, such as most elements' outer s, or in no orbital, as between the atoms. Most metals' empty p shells aren't projected on, so their neighbours' counts and shares take in part of that weight.", "These states are calculated without spin–orbit coupling, which would split Au 5d.", "The remaining notes are on the crystal's structure and ground state.", "r²SCAN can give a metal moments that are too large, or that the real one lacks, and can choose the wrong order."], "values": {"filled_shells": {"Ti 3d": {"electrons_per_atom": 3.0, "centre_eV": -1.46, "lower_mark_eV": -5.0, "upper_mark_eV": -0.3}, "V 3d": {"electrons_per_atom": 4.0, "centre_eV": -1.35, "lower_mark_eV": -4.0, "upper_mark_eV": -0.4}, "Au 5d": {"electrons_per_atom": 9.4, "centre_eV": -5.74, "lower_mark_eV": -6.1, "upper_mark_eV": -4.7}}, "states_at_the_fermi_level_per_eV_per_atom": 0.93, "mean_states_per_eV_per_atom_in_ranges_from_the_fermi_level": {"−1.5 to 0 eV": 1.38, "−0.3 to 0 eV": 0.95, "0 to 0.3 eV": 0.88, "0 to 1.5 eV": 0.95}, "shares_at_the_fermi_level_percent": {"V 3d": 64, "Ti 3d": 23, "Au 5d": 4, "the rest": 9}, "states_at_the_fermi_level_per_eV_per_atom_of_its_element": {"Ti 3d": 0.84, "V 3d": 1.2, "Au 5d": 0.14}}, "structure": {"cell": {"a": 4.948, "c": 4.99}, "sites": [["Ti", "2e", 0, 0, 0.25], ["V", "4k", 0.249, 0.5, 0.5], ["Au", "2c", 0, 0.5, 0]], "relaxed_in": "r²SCAN", "starting_structure": "a calculated one from the Open Quantum Materials Database"}, "ground_state": {"method": "r²SCAN", "program": "our DFT code", "energy_above_hull_meV_per_atom": 14, "magnetic_order": "antiferromagnetic"}, "notes_on_the_results": {"notes": ["Within 1.5 eV of the Fermi level the density of states, per eV and atom and averaged over about 0.1 eV, is highest (2.06) at −1.30 eV. It stays above half of that from −1.78 to −0.48 eV, which reaches beyond those 1.5 eV. Within 1.5 eV of the Fermi level it is lowest (0.74) at +0.30 eV."]}, "run_times": {"this_property": ["Our DFT code, r²SCAN single point with density of states (8 atoms, 7×7×7 k-mesh, 13×13×13 k-mesh for the density of states, spin-polarised): 46 s on 16 vCPUs (AMD EPYC)."]}}